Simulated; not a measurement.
{"formula": "Lu3NbO7", "space_group": "P-1", "property": "band gap", "method": {"name": "HSE06, without phonons or spin–orbit coupling, but for the values that name the coupling", "program": "dft"}, "notes": ["The change that spin–orbit coupling makes to the gap is from HSE06 made self-consistent with it.", "Coordinates of k are in the reciprocal axes of the conventional cell."], "values": {"band_gap_eV": 4.31, "gap_type": "indirect, but nearly direct", "valence_top_at": "Γ", "conduction_bottom_at": "zone-boundary point k = (0.5, 0, 0)", "least_direct_gap_eV": 4.33, "least_direct_gap_at": "Γ", "band_gap_with_spin_orbit_eV": 4.29, "least_direct_gap_with_spin_orbit_eV": 4.31}, "measured": ["Measured on Lu3NbO7 (alloy, Fm-3m): band gap 3.8 eV (absorption edge in optical transmission)."], "structure": {"cell": {"a": 6.228, "b": 6.35, "c": 7.438, "alpha": 73.33, "beta": 89.55, "gamma": 82.2}, "sites": [["Lu", "2i", 0.2651, 0.4609, 0.3851], ["Lu", "2i", 0.2675, 0.4527, 0.8953], ["Lu", "2i", 0.4539, 0.993, 0.749], ["Nb", "1a", 0, 0, 0], ["Nb", "1b", 0, 0, 0.5], ["O", "2i", 0.0729, 0.6614, 0.1104], ["O", "2i", 0.0789, 0.6765, 0.5447], ["O", "2i", 0.0963, 0.9482, 0.7641], ["O", "2i", 0.2937, 0.0687, 0.0204], ["O", "2i", 0.2948, 0.0742, 0.4467], ["O", "2i", 0.4441, 0.3463, 0.6661], ["O", "2i", 0.4632, 0.36, 0.1592]], "relaxed_in": "r²SCAN", "starting_structure": "a guess, made by putting other elements into another crystal's structure, and relaxing or resizing it with learned potentials"}, "ground_state": {"method": "r²SCAN", "program": "dft", "energy_above_hull_meV_per_atom": 27, "band_gap_eV": 3.07, "magnetic_order": "none"}, "notes_on_the_results": {"on_the_method": {"known_error": "In our tests on 35 oxides of early transition metals to which it gave over 4 eV, HSE06's gap was always wider than the measured one, mostly an edge of absorption, by 1.0 eV on average."}}, "run_times": {"this_property": ["HSE06 single point with band energies (22 atoms, 18 k-points, bands at 2 k-points): 33 s on 16 vCPUs (AMD EPYC).", "r²SCAN+SOC single point with band energies (22 atoms, 24 k-points, with a search for the band edges over many further k-points): 25 s on 16 vCPUs (AMD EPYC).", "HSE06+SOC single point with band energies (22 atoms, 18 k-points, bands at 1 k-point): 2.7 min on 32 vCPUs (AMD EPYC).", "Together these used 1.7 vCPU-hours."]}}